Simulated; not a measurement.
{"formula": "SrMgSbF", "space_group": "P4/nmm", "property": "point defect", "of": {"defect": "Sb on F's site"}, "method": {"name": "r²SCAN supercell at one k-point, searched from several starting structures in PBEsol, corrected for its size, and set against HSE06's band edges", "program": "VASP 6.6.1, with our DFT code for the band edges and the permittivity, and pydefect 0.10.1 for the correction"}, "notes": ["Charges from +2 to −2 were calculated, in a supercell of 48 atoms whose images lie 10.0 Å apart. There, at one mean-value k-point, away from Γ, VASP relaxed 16 defect structures with PBEsol, and then, with r²SCAN, the best at each charge that the defect held. A relaxation stops, often at its first step in the second functional, once it is predicted to gain under 4 meV more in the first or 8 meV in the second, and that gain is counted. One that runs out of steps may have up to 50 meV left. The size correction (after Kumagai and Oba) uses a static permittivity of 14.8 to 15.7 by axis.", "F₂ is taken as no richer than at 1000 K and 1 bar, and all else is at 0 K.", "The remaining notes are on the crystal's structure and ground state.", "The gap in r²SCAN is typically 20 to 30% too narrow, by our tests.", "With spin–orbit coupling a gap in r²SCAN is usually too narrow, so it needn't be nearer the real one than the gap without."], "caution": "Some of these results are doubtful; see the notes after them.", "values": {"host_band_gap_eV": 1.69, "stable_charges": [2, 1, 0, -1], "transition_levels": [{"charges": "+2/+1", "above_valence_band_eV": 0.63, "below_conduction_band_eV": 1.06}, {"charges": "+1/0", "above_valence_band_eV": 0.71, "below_conduction_band_eV": 0.98}, {"charges": "0/-1", "above_valence_band_eV": 1.48, "below_conduction_band_eV": 0.2}], "formation_energy_with_fermi_level_at_valence_band_top_eV": {"+2": 2.04, "+1": 2.67, "0": 3.38, "-1": 4.86, "-2": 6.76}, "formation_energy_with_fermi_level_in_mid_gap_eV": 3.38, "growth_for_these_energies": {"favours_the_defect": "most", "chemical_potentials_from_elements_at_0_K_eV": {"Sb": -0.04, "F": -5.18}, "in_equilibrium_with": ["the phases into which the crystal would decompose, in its place", "solid SrF₂ from the Materials Project", "solid SrMg₂Sb₂ from the Materials Project", "solid MgF₂ from the Materials Project", "solid Sr₂Sb₃ from the Materials Project"]}, "opposite_growth": {"chemical_potentials_from_elements_at_0_K_eV": {"Sb": -1.75, "F": -5.75}, "in_equilibrium_with": ["the phases into which the crystal would decompose, in its place", "elemental Mg", "solid SrF₂ from the Materials Project", "solid SrMg₂Sb₂ from the Materials Project"], "adds_to_formation_energy_eV": 1.14}, "unpaired_electrons": {"+2": 0, "+1": 1, "0": 0, "-1": 1}, "capture_of_a_carrier": {"charge_before": 1, "captures": "electron", "zero_phonon_line_eV": 0.98, "relaxation_energy_eV": 0.55, "mean_phonon_energy_meV": 14, "huang_rhys_factor": null, "classical_barrier_to_nonradiative_capture_eV": 0.08, "emission_peak_if_radiative_eV": 0.42, "emission_width_at_300_K_eV": 0.4}}, "structure": {"origin_choice": 2, "cell": {"a": 4.467, "c": 9.442}, "sites": [["Sr", "2c", 0.25, 0.25, 0.3725], ["Mg", "2a", 0.75, 0.25, 0], ["Sb", "2c", 0.25, 0.25, 0.8121], ["F", "2b", 0.75, 0.25, 0.5]], "relaxed_in": "r²SCAN", "starting_structure": "a calculated one from the Alexandria database"}, "ground_state": {"method": "r²SCAN", "program": "our DFT code", "energy_above_hull_meV_per_atom": 24, "magnetic_order": "none"}, "notes_on_the_results": {"notes": ["Aligned by the mean electrostatic potential, HSE06's valence-band top lies 0.20 eV below r²SCAN's, and its conduction-band bottom 0.03 eV below r²SCAN's, whose gap is 1.52 eV with the supercell's settings. These values leave out spin–orbit coupling, which narrows the ground state's gap by 0.17 eV. Unless it is said below, a deep level stays put while those edges move, so its depth changes by that edge's shift.", "At a charge of −1, with one unpaired electron and 51% of the atoms' spin on one Sb, it has 4 Sr at 2.94 to 3.15 Å, 1 Sb at 3.07 Å and 2 F at 3.30 Å, where F had 4 Sr at 2.54 Å and 2 F at 3.16 Å, and lies 0.7 Å off the site, and one Sr atom has moved 0.8 Å away from the defect's site. At a charge of 0, it has 1 Sb at 2.81 Å, 4 Sr at 3.00 to 3.31 Å and 2 F at 3.24 Å, where F had 4 Sr at 2.54 Å and 2 F at 3.16 Å, and lies 0.9 Å off the site, and 3 Sr atoms have moved 0.6 to 0.8 Å away from the defect's site. At a charge of +1, with one unpaired electron and 70% of the atoms' spin on three Sb, it has 1 Mg at 2.84 Å, 2 Sb at 2.88 Å and 4 Sr at 3.01 to 3.64 Å, where F had 4 Sr at 2.54 Å, and lies 1.8 Å off the site, and 2 Sr atoms have moved 0.7 Å away from the defect's site. At a charge of +2, it has 2 Sb at 2.81 Å, 2 Sr at 2.99 Å and 1 Mg at 3.18 Å, where F had 4 Sr at 2.54 Å (of which 2 Sr are now 3.53 Å away), and lies 1.6 Å off the site, and 2 Sr atoms have moved 0.7 Å away from the defect's site.", "These energies put the crystal 24 meV per atom above its competing phases of other formulas, which is within the functional's error, so it is taken as level with them, which narrows the chemical potentials' range or fixes them.", "At a charge of +1 the defect can capture an electron from the conduction-band bottom, which frees 0.98 eV. The atoms then move, by 20.4 amu^½ Å in mass-weighted distance, and give 0.55 eV to phonons, so the emission peaks at 0.42 eV. Of that relaxation, 0.15 eV is the correction for the cell's size, mostly for the ions' polarisation beyond it. The motion and its forces are only those within the cell. By the forces that set off that motion, the phonons' mean energy is 14 meV, and so the Huang–Rhys factor is 39. That makes the band 0.21 eV wide at half its height in the cold, and 0.40 eV at 300 K. The two states' parabolas cross 0.08 eV up, which is the classical barrier to capture without light. Any error in HSE06's gap passes into these energies. Stiff modes rule the phonons' mean energy, and far softer ones the atoms' motion, so that Huang–Rhys factor can't be trusted. In our tests in GaN, this method's emission peaks were 0.15 to 0.9 eV too low.", "The charge +1 is stable by only 0.04 eV, which is within this method's error, so it may not be stable at all. Only the nearest neighbours are listed, so longer bonds may be left out."], "on_the_method": {"known_error": "This sort of defect wasn't checked systematically, but donors' levels deeper than 0.1 eV were 0.4 eV from measured ones on average, and anion vacancies' 0.6 eV; formation energies were 0.5 eV off for Schottky and Frenkel pairs, nearly all in halides, and a like calculation of neutral oxygen vacancies was 0.8 eV off."}}, "run_times": {"this_property": ["Our DFT code, HSE06 single point with band energies (8 atoms, 75 k-points, bands at 3 k-points): 37 s on 16 vCPUs (AMD EPYC).", "Our DFT code, r²SCAN single point with band energies (8 atoms, 147 k-points, bands at 4 k-points): 7 s on 4 vCPUs (AMD EPYC).", "Our DFT code, r²SCAN DFPT Γ-point phonons, permittivity and Born charges with their ground state (8 atoms, 72 k-points, 200-point k-mesh for the density and further k-points of its own for the field's response): 53 s on 16 vCPUs (AMD EPYC).", "pydefect, finite-size charge corrections, 17 runs: 2 to 3 s each on 4 vCPUs (AMD EPYC), summing to 42 s.", "Its runs, timed or not, include those on the perfect crystal, and any on an element, but not those behind its hull of competing phases."]}}